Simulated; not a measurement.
{"formula": "Rb2KU2O7", "space_group": "Cmcm", "property": "Bader charges", "method": {"name": "r²SCAN+U (U = 1 eV on uranium), with Bader's analysis of the density", "program": "our DFT code", "known_error": "In our tests on over 100 crystals, our DFT code's and VASP's mean charges of an element differed by 0.01 e in the median, and by about 0.3 e at most, in perchlorates, where our DFT code's match a calculation with all the electrons."}, "notes": ["Sites are numbered by element in the order of the structure's list, and are given only where an element's atoms differ by 0.05 e or more.", "A Bader charge is not an oxidation state: in a salt it's usually smaller, and in an alloy it also counts how the atoms share the space.", "Our own script averages the atoms' charges, and gives any maximum of the density on a bond between two like atoms of a non-metal or metalloid to those atoms.", "The values leave out spin–orbit coupling.", "The remaining notes are on the crystal's structure and ground state.", "The ground state's moments on uranium are the spins alone, without the orbital moments that spin–orbit coupling brings. The real moments on uranium, and their order, may be quite different, or they may vanish.", "In our tests on UO₂, CeO₂ and CeF₃, the gap in r²SCAN+U was about 1 to 3 eV too narrow (against the measured gaps in Chen and Kaltsoyannis, J. Phys. Chem. C 126, 11426, 2022; Lukens et al., Chemical Science, 2023; and Itoh et al., Journal of Luminescence, 2009).", "With spin–orbit coupling a gap in r²SCAN+U is usually too narrow, so it needn't be nearer the real one than the gap without.", "r²SCAN+U can choose the wrong magnetic order, or give one to a crystal that really has none.", "With a U, an order of the f orbitals can distort a crystal far more than it really does."], "structure": {"cell": {"a": 6.122, "b": 22.655, "c": 6.122}, "sites": [["Rb", "4c", 0, 0.0587, 0.25], ["Rb", "4c", 0, 0.4415, 0.25], ["K", "4c", 0, 0.25, 0.25], ["U", "4c", 0, 0.6548, 0.25], ["U", "4c", 0, 0.8438, 0.25], ["O", "4c", 0, 0.5678, 0.25], ["O", "4c", 0, 0.752, 0.25], ["O", "4c", 0, 0.9299, 0.25], ["O", "16h", 0.2456, 0.1579, 0.5041]], "relaxed_in": "r²SCAN+U (U = 1 eV on uranium)", "starting_structure": "a calculated one from the Alexandria database"}, "values": {"mean_charges_e": {"Rb": 0.86, "K": 0.85, "U": 2.91, "O": -1.2}, "charges_of_unlike_sites_e": {"U1": 2.81, "U2": 3.0, "O1": -1.21, "O2": -1.18, "O3": -1.14, "O4": -1.21}, "mean_basin_volumes_Å3": {"Rb": 26.1, "K": 18.2, "U": 14.8, "O": 15.9}}, "ground_state": {"method": "r²SCAN+U", "program": "our DFT code", "energy_above_hull_meV_per_atom": 27, "magnetic_order": "ferromagnetic"}, "notes_on_the_results": {"notes": ["The remaining notes are on the crystal's structure and ground state.", "The crystal's structure is within 0.1 Å of space group I4/mmm.", "The crystal's relaxation began in space group I4/mmm with 12 atoms in the primitive cell, and didn't keep that symmetry."]}, "run_times": {"this_property": ["Our DFT code, r²SCAN+U single point with Bader charges (24 atoms, 100 k-points, spin-polarised): 43 s on 16 vCPUs (AMD EPYC)."]}}